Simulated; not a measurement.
{"material": "amorphous C₇₈Si₁₂N₁₀ at 2.851 g/cm³", "family": "covalent amorphous films", "design": {"base": "C", "second": "Si", "second_percent": 12, "third": "N", "third_percent": 10, "fourth": null, "fourth_percent": 0, "packing": 88}, "nominal_atomic_percent": {"C": 78.0, "N": 10.0, "Si": 12.0}, "method": "Learned potentials (NEPs) cooled 6 melts of about 100 atoms (starting temperature 4600 to 5200 K) at 11 to 180 K/ps, at the design's density. Of several coolings of each, the amorphous one of lowest energy was annealed by the learned potential PET-MAD. The amorphous ones were 6 from NEP89. r²SCAN+rVV10 then relaxed each glass's atoms at 0 K. Springs hindered gas molecules from forming while it was hot, and where there is Si they also hinder any O from bonding to C or H. The density is an input. So fast a quench leaves far more dangling bonds than a real film has, and the composition may really crystallise or unmix. VASP then calculated the cells in r²SCAN+rVV10 at one k-point, without spin. A learned potential proposes how the ions follow a strain or a field, and directions in which it slides are pinned. That can leave one cell's modulus a fifth too high. The moduli are Voigt's averages, an upper bound. Neighbours are counted within 0.4 Å of the sum of their covalent radii but not across four-membered rings, and their means are over the atoms other than hydrogen. The mean bond length averages each kind of bond's median, and leaves out bonds to hydrogen. The formation energy is from the elements' crystals and molecules, with no correction. The electrons' responses are plain r²SCAN's. The spectrum is of independent electrons on a finer mesh, with the empty bands raised by HSE06's shift. The index is at 633 nm, from ε∞ in a finite field, with that spectrum's dispersion.", "check_against_measurements": {"summary": "Against measurements on deposited films, at their measured densities, this method's mean error, and its root-mean-square error in a change, were: Young's modulus 15% high and 31% (9 cases, and 4 with no value); index 31% high and 76% (10 cases, and 7 with no value); dielectric constant κ 4% low and 23% (13 cases, and 1 with no value). Over amorphous materials of all sorts, they were 1% high and 2% for 50 bond lengths, and 1% high and 13% for 53 coordination numbers. The index did no better than predicting no change. No formation energy or thermal conductivity was compared.", "properties": {"Young's modulus": {"bar": "missed, with an error in a change of 31%, against a bar of 22% and 143% for predicting no change", "least_change_taken_as_resolved": "37%"}, "dielectric constant κ": {"bar": "missed, with an error in a change of 23%, against a bar of 15% and 40% for predicting no change", "least_change_taken_as_resolved": "27%"}, "mean bond length": {"bar": "missed, with an error in a change of 2.7% among films, against a bar of 2% and 22% for predicting no change", "least_change_taken_as_resolved": "4%"}, "mean coordination number": {"bar": "missed, with an error in a change of 13% (15% among films), against a bar of 10% and 69% for predicting no change", "least_change_taken_as_resolved": "17%"}}, "failed": {"refractive index": "an error in a change of 76%, against a bar of 3.5% and 18% for predicting no change"}}, "caution": "Some of these results are doubtful; see the notes after them.", "density_g_per_cm3": {"mean": 2.851, "standard_error": 0.0, "cells": 6}, "youngs_modulus_gpa": {"mean": 372.826, "standard_error": 9.176, "cells": 5}, "mean_coordination": {"mean": 3.407, "standard_error": 0.033, "cells": 6}, "mean_bond_length_angstrom": {"mean": 1.57, "standard_error": 0.008, "cells": 6}, "formation_energy_ev_per_atom": {"mean": 0.37, "standard_error": 0.007, "cells": 6}, "pressure_gpa": {"mean": 7.63, "standard_error": 1.143, "cells": 6}, "neighbours": {"C": {"C": {"number": 2.974, "median_distance_angstrom": 1.475}, "N": {"number": 0.071, "median_distance_angstrom": 1.412}, "Si": {"number": 0.303, "median_distance_angstrom": 1.882}}, "N": {"C": {"number": 0.55, "median_distance_angstrom": 1.412}, "Si": {"number": 2.483, "median_distance_angstrom": 1.734}}, "Si": {"C": {"number": 1.972, "median_distance_angstrom": 1.882}, "N": {"number": 2.069, "median_distance_angstrom": 1.734}, "Si": {"number": 0.056, "median_distance_angstrom": 2.483}}}, "notes_on_the_results": {"known_limit": "A later test found that the cells of amorphous C₇₈Si₁₂N₁₀ at 2.851 g/cm³ (a packing of 88) have partly unmixed. On average, C is 95% of the atoms in a cell's richer half and 59% in the other, where a random mix would give about 85% and 71%. The means over the cells may therefore depend on their size, and needn't be a uniform film's. ", "remarks": ["Cell 1 gave no response to a field. Its gap in r²SCAN is under 0.25 eV, which is too narrow for a finite field.", "Cell 2 gave no response to a field. Its ε∞ was very uneven or far too large, as a level in the gap can make it, and is left out.", "Cell 3 gave no response to a field. Its gap in r²SCAN is under 0.25 eV, which is too narrow for a finite field.", "Cell 4 gave no elastic constants. The learned potential, which proposes the ions' moves, kept sliding into other minima.", "Cell 4 gave no response to a field. Its ε∞ was very uneven or far too large, as a level in the gap can make it, and is left out.", "HSE06's highest filled and lowest empty levels at Γ, which may be a defect's, lie 0.22, 0.65, 0.49, 0.70 eV apart in the cells. It puts the six levels on each side of the gap 0.55 eV further apart, on average, than r²SCAN does."]}, "run_times": ["melt and quenches on learned NEPs in LAMMPS, and an anneal on PET-MAD-S 1.6, 6 runs (100 atoms): 4,697 to 6,124 s each on 4 vCPUs (AMD EPYC, Intel Xeon).", "r²SCAN+rVV10 relaxation in VASP, 6 runs (100 atoms): 259 to 1,352 s each on 16 vCPUs (AMD EPYC, Intel Xeon).", "r²SCAN response to a field in VASP, with no result, 2 runs: 35 to 40 s each on 16 vCPUs (AMD EPYC, Intel Xeon).", "r²SCAN+rVV10 elastic constants in VASP, 5 runs (100 atoms): 455 to 876 s each on 16 vCPUs (AMD EPYC, Intel Xeon).", "HSE06 levels in VASP, 4 runs (100 atoms): 43 to 57 s each on 16 vCPUs (AMD EPYC, Intel Xeon).", "r²SCAN optical spectrum in VASP, 4 runs (100 atoms): 197 to 419 s each on 16 vCPUs (AMD EPYC).", "r²SCAN response to a field in VASP, 2 runs (100 atoms): 794 to 2,235 s each on 16 vCPUs (AMD EPYC).", "r²SCAN+rVV10 force constants in VASP (100 atoms): 532 s on 16 vCPUs (AMD EPYC).", "r²SCAN+rVV10 force constants in VASP, with no result: 384 s on 16 vCPUs (AMD EPYC).", "r²SCAN+rVV10 elastic constants in VASP, with no result: 361 s on 16 vCPUs (AMD EPYC)."]}